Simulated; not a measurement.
{"formula": "GeHTe", "space_group": "P-1", "property": "relaxed structure and formation energy", "method": {"name": "r²SCAN+rVV10", "program": "dft", "known_error": "On layered crystals in our tests, it missed measured formation enthalpies by 0.08 eV per atom and volumes by 1.9% on average. Its competing phases and elements may have used any of our builds. Put on one zero, their energies agreed within 0.13 meV per atom in nine of ten, but about one magnetic run in fifty ended in another state."}, "notes": ["The values with spin–orbit coupling rest on a further run, with no atom moved. All the others leave it out.", "The hull is built from a list of measured and predicted phases of these elements, in the same method. Most of those were relaxed by a learned potential and then loosely by DFT, which in a few left the potential's cell as it was.", "The formation energy leaves out zero-point energy, which matters with so much hydrogen.", "Our list of phases has no other structure of this formula, so none was compared."], "caution": "Some of these results are doubtful; see the notes after them.", "structure": {"cell": {"a": 4.006, "b": 4.597, "c": 7.936, "alpha": 90.95, "beta": 75.88, "gamma": 89.91}, "sites": [["Ge", "2i", 0.2175, 0.3166, 0.0661], ["H", "2i", 0.0338, 0.4371, 0.5204], ["Te", "2i", 0.3615, -0.0082, 0.7687]], "relaxed_in": "r²SCAN+rVV10", "before_relaxation": {"source": "a calculated one from the Alexandria database", "space_group": "P-1", "cell": {"a": 4.044, "b": 4.657, "c": 8.472, "alpha": 89.83, "beta": 77.81, "gamma": 89.82}, "sites": [["Ge", "2i", 0.2214, 0.3129, 0.0633], ["H", "2i", 0.0355, 0.4428, 0.5233], ["Te", "2i", 0.3454, 0, 0.7823]]}}, "values": {"formation_energy_eV_per_atom": 0.015, "energy_above_hull_meV_per_atom": 63, "cohesive_energy_eV_per_atom": 2.95, "band_gap_eV": 0.17, "gap_is_direct": false, "least_direct_gap_eV": 0.43, "density_g_per_cm3": 4.72, "volume_Å3_per_atom": 23.62, "magnetic_order": "none", "formation_energy_with_spin_orbit_eV_per_atom": 0.02, "band_gap_with_spin_orbit_eV": 0.15, "least_direct_gap_with_spin_orbit_eV": 0.41, "dimensions_of_bonding": 2, "is_polar": false, "nearest_neighbours_Å": {"H–H": 0.75, "Ge–Te": 2.71}, "neighbours": {"Ge": "3 Te (1 at 2.71, 1 at 2.77 and 1 at 2.78 Å) and 2 Ge at 2.81 and 2.82 Å [GeTe₃, with angles of 92 and 96°]", "H": "1 H at 0.75 Å", "Te": "3 Ge (1 at 2.71, 1 at 2.77 and 1 at 2.78 Å)"}, "lowest_mixture_of_other_formulas": [{"formula": "GeTe", "space_group": "R-3m", "share_of_atoms": 0.667, "formation_energy_eV_per_atom": -0.069, "structure_is_from": "Alexandria"}, {"formula": "H2", "space_group": "I4/mmm", "share_of_atoms": 0.333, "formation_energy_eV_per_atom": -0.004, "structure_is_from": "the Materials Project"}], "energy_above_that_mixture_meV_per_atom": 63}, "notes_on_the_results": {"notes": ["DFT reaches this structure both by itself and after a learned potential has taken the relaxation's first steps. No distortion of lower symmetry was looked for, except any that an order of spins or orbitals brings, so the crystal may be unstable against one.", "With a gap as narrow as this crystal's, r²SCAN+rVV10 can put the wrong valley lowest, as it does in Ge.", "Through its 3 Te, Ge shares edges with 2 Ge, and corners with 2 Ge (Ge–Te–Ge 92°).", "The strongest bonds, judged by their lengths, form layers and separate H₂ groups, and the shortest contact between those is H–Te at 3.34 Å.", "The formation energy is relative to diamond Ge, H₂ molecules and trigonal Te.", "No moments survive from a start with parallel spins.", "The band gap is indirect, from a point near k = (0.17, 0.01, 0.3) to the zone-boundary point k = (0, 0.5, −0.5). The least direct gap lies at the zone-boundary point k = (0, 0.5, −0.5). Here k is in the reciprocal axes of the conventional cell.", "Spin–orbit coupling changes the gap by at most a third, and on average narrows the direct gaps by under a third of the least one, so the bands are taken not to be inverted by it.", "In r²SCAN+rVV10, a gap as narrow as this crystal's is often half the real one, or less."]}, "run_times": {"relaxation_and_ground_state": ["The learned potential PET-MAD, first guess at the structure, which DFT may not use (6 atoms): 13 s on 4 vCPUs (AMD EPYC).", "r²SCAN+rVV10 single point, 3 runs (6 atoms): from 12 s (90 k-points) to 21 s (72 k-points, spin-polarised) on 4 vCPUs (Intel Xeon), summing to 52 s.", "r²SCAN+rVV10 relaxation, 3 runs (6 atoms): from 8 s (72 k-points, 6 steps) to 22 s (256 k-points, 9 steps) on 16 vCPUs, summing to 45 s.", "r²SCAN+rVV10 relaxation (6 atoms, 50 k-points, 7 steps): 26 s on 4 vCPUs (Intel Xeon).", "r²SCAN+rVV10 single point with band energies, 2 runs (6 atoms, 180 k-points): 5 s (bands at 451 k-points) and 7 s (bands at 90 k-points) on 16 vCPUs.", "r²SCAN+rVV10 single point with band energies (6 atoms, 180 k-points, bands at 30 k-points): 15 s on 4 vCPUs (Intel Xeon).", "r²SCAN+rVV10+SOC single point with band energies, 2 runs (6 atoms, 90 k-points): 11 s (bands at 14 k-points) and 14 s (with a search for the band edges over many further k-points) on 16 vCPUs (Intel Xeon).", "Together these used 29 vCPU-minutes."]}}